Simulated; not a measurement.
{"film": "amorphous In–Ga oxide (In:Ga = 2:1)", "defect": "one added H", "method": "Plane-wave PAW DFT in VASP 6.6.1, with the potentials In_d, Ga_d_GW, Zn, O and H, at 450 eV, in a periodic amorphous cell of about 72 metal atoms, made self-consistent at the one k-point (¼, ¼, ¼). Each run begins with a rough one in PBEsol, which in a charged cell gives a BRMIX warning, as it starts from neutral atoms. Every run is a single point at a structure that r²SCAN relaxed in our DFT code, in a cell that a learned potential had quenched. A defect's structure is a minimum from a search about one site. It needn't be the lowest there, nor its charge the stable one. The cell has one defect for about 100 O, and a uniform background cancels any charge. Its O are matched to the perfect film's by the least movement, which also names any vacant site, and a distance from the defect is from the nearest of that site and its H. The O K edge is the absorption of X-rays by one O's 1s electron, in the dipole approximation, as the mean of three polarisations. The cell is made self-consistent, without spin, with a whole 1s electron or half of one taken from that O and from the cell, in the meta-GGA r²SCAN or LAK. With that density held, the empty levels are found at four special k-points. A line's energy is its level, plus the cost in total energy of the whole hole in the same functional, plus one constant for each method, which puts crystalline ZnO's highest peak at 537.6 eV, the median of seven published spectra, which span 1.1 eV. Lines are Gaussians, 1 eV wide at half height, and there are no vibrations or excitations of a second electron. Everything is for 528 to 548 eV. The edge is where the cross-section first reaches 0.25 Mb, the mean energy is weighted by it, and a peak is a maximum that stands out by 3% of the highest. An initial-state shift is the depth of r²SCAN's 1s level with no hole, less the mean in the perfect cell. For that, the levels of the half of the atoms that lie furthest from the defect are aligned with the perfect cell's. The O is the hydroxyl's, or at a vacancy the one within 4 Å whose level the vacancy changes most, up or down. It's compared with the O at the same site of the perfect film. A film's spectrum would be the mean over all its O. The initial-state shifts aren't corrected for the charged defect's periodic images or background. In, Ga and Zn count as bonded to O within 2.65, 2.35 and 2.5 Å, and to H within 2.45, 2.2 and 2.25, and H to O within 1.3.", "film's_making": "The film is modelled by 8 cubic, periodic and stoichiometric cells of 180 atoms, with no surface and no hydrogen of their own. A learned potential cooled each from a melt, at 10 K/ps from 1,900 to 700 K, at no pressure. r²SCAN relaxed the cells to zero pressure, though a cube keeps a shear stress of about 1 GPa, and aged them: it put a vacancy (neutral, and +2) or a proton at each O, or a hydride beside each metal atom, relaxed, undid that and relaxed again, and kept any form that was over 0.04 eV lower with no O–O or metal–metal bond. A wider search can still find lower ones. A sputtered or ALD film isn't made so, and its structure may differ.", "known_errors": "At three sites in r²SCAN with a whole hole, a 3×3×3 mesh in place of the four k-points changed the cross-section by 1% on average, and moved the edge and peaks by at most 0.1 eV, though a faint peak can come or go. No larger cell was tried, and no second code has repeated a spectrum.", "lab_check": "Six measured peaks of crystalline β-Ga₂O₃, In₂O₃ and Mg(OH)₂ were compared with our nearest ones. On the scale that we had fixed beforehand, from the highest peaks of ZnO and MgO, r²SCAN's with a whole hole were 1.0 eV off on average, or 30% of the peaks' spacing, which misses our bar of 15%. That matched different peaks of MgO, so after seeing the spectra we set the scale here on ZnO alone. On it the miss is 0.5 eV (15%) with a whole hole in either functional, which is no fresh test. Half a hole does as well on the oxides, but gives no separate first peak in the hydroxide. The heights weren't checked, and we found no measured spectrum of a film like these or of a defect.", "series": "O K edges: added H atoms in amorphous In–Ga oxide (In:Ga = 2:1)", "cell": {"name": "cell 7, site 147", "atoms_with_no_defect": "In48 Ga24 O108", "side_Å": 13.21, "film's_density_g/cm³": 6.44}, "charge": "+1", "hydrogen_is": "a hydroxyl", "atoms_within_4_Å_of_the_defect_or_described_below,_by_their_numbers_in_this_cell,_xyz_in_Å": "H 180: 0.00 0.00 0.00; O 78: -0.07 -0.34 0.91; Ga 67: 1.83 -1.05 1.17; O 177: -2.34 0.37 -0.74; O 95: 1.70 0.85 -1.64; O 140: 1.61 -1.93 -0.55; In 12: -2.26 -1.07 0.79; Ga 70: 2.04 1.99 -0.23; In 6: -1.67 2.35 -0.39; O 145: 2.81 0.70 0.83; O 144: 0.56 3.00 0.23; O 147: -1.68 1.99 1.67; In 10: -0.44 0.81 2.97; O 152: -1.81 -2.75 -0.33; O 158: 1.60 -0.16 3.00; In 11: 0.20 -3.45 -0.21; O 116: -2.24 -0.51 2.79; O 96: -0.71 2.74 -2.25; O 81: 0.93 -2.98 1.84; In 29: 0.85 1.63 -3.35", "O": "atom 78", "is": "a hydroxyl's O", "neighbours_(and_how_many_O_each_metal_has)": "Ga at 2.04 Å (6 O), In at 2.32 Å (5 O), In at 2.39 Å (6 O); H at 0.971 Å", "from_the_defect_Å": 0.97, "in_the_perfect_film": "Ga at 1.92 Å (5 O), In at 2.12 Å (6 O), In at 2.17 Å (5 O)", "moved_from_there_Å": 0.23, "initial-state_shift_in_r²SCAN_eV": 1.06, "of_which_the_change_from_the_perfect_film_eV": 1.62, "absorption_in_the_perfect_film": {"cross-section_in_Mb_at_every_0.5_eV_from_528_eV": {"r²SCAN, whole hole": "0.00 0.00 0.00 0.00 0.02 0.06 0.15 0.32 0.52 0.75 0.88 0.99 0.81 0.52 0.47 0.50 0.57 0.67 0.66 0.67 0.63 0.56 0.55 0.63 0.74 0.83 0.82 0.67 0.47 0.36 0.35 0.36 0.37 0.37 0.35 0.34 0.35 0.38 0.39 0.37 0.35", "r²SCAN, half a hole": "0.00 0.00 0.01 0.02 0.05 0.11 0.20 0.33 0.53 0.71 0.90 1.08 0.87 0.62 0.57 0.59 0.67 0.71 0.77 0.77 0.67 0.62 0.64 0.72 0.85 1.01 1.08 0.91 0.61 0.47 0.46 0.45 0.45 0.43 0.40 0.40 0.44 0.46 0.44 0.42 0.42", "LAK, whole hole": "0.00 0.00 0.00 0.00 0.02 0.06 0.16 0.32 0.52 0.74 0.88 0.99 0.80 0.52 0.48 0.51 0.57 0.66 0.64 0.63 0.58 0.51 0.51 0.58 0.69 0.79 0.80 0.67 0.50 0.38 0.34 0.34 0.35 0.35 0.33 0.33 0.35 0.38 0.39 0.36 0.35"}, "peaks_in_eV_(and_Mb)": {"r²SCAN, whole hole": "533.5 (0.99), 536.7 (0.68), 540.7 (0.84), 546.8 (0.40)", "r²SCAN, half a hole": "533.5 (1.08), 537.2 (0.79), 540.9 (1.08), 546.4 (0.47)", "LAK, whole hole": "533.5 (0.99), 536.6 (0.67), 540.8 (0.81), 546.8 (0.39)"}, "edge_eV": {"r²SCAN, whole hole": 531.32, "r²SCAN, half a hole": 531.21, "LAK, whole hole": 531.29}, "mean_energy_eV": {"r²SCAN, whole hole": 538.6, "r²SCAN, half a hole": 538.79, "LAK, whole hole": 538.56}}, "absorption_with_the_defect": {"cross-section_in_Mb_at_every_0.5_eV_from_528_eV": {"r²SCAN, whole hole": "0.00 0.00 0.00 0.00 0.00 0.00 0.00 0.00 0.01 0.04 0.11 0.27 0.53 0.98 1.48 1.52 1.21 0.80 0.60 0.62 0.70 0.76 0.75 0.78 0.77 0.69 0.64 0.66 0.68 0.68 0.62 0.52 0.43 0.38 0.38 0.36 0.37 0.37 0.34 0.31 0.32", "r²SCAN, half a hole": "0.00 0.00 0.00 0.00 0.00 0.00 0.00 0.01 0.02 0.06 0.13 0.23 0.39 0.58 0.78 1.05 1.10 0.94 0.85 0.83 0.86 0.83 0.85 0.95 0.93 0.87 0.85 0.87 0.93 0.91 0.81 0.68 0.57 0.52 0.49 0.47 0.46 0.42 0.38 0.36 0.39", "LAK, whole hole": "0.00 0.00 0.00 0.00 0.00 0.00 0.00 0.00 0.01 0.05 0.13 0.30 0.59 1.08 1.55 1.43 1.11 0.77 0.55 0.58 0.68 0.74 0.73 0.71 0.71 0.65 0.61 0.61 0.64 0.66 0.64 0.55 0.46 0.39 0.37 0.35 0.36 0.37 0.34 0.31 0.32"}, "peaks_in_eV_(and_Mb)": {"r²SCAN, whole hole": "535.2 (1.57), 539.7 (0.79)", "r²SCAN, half a hole": "535.8 (1.13), 539.6 (0.96), 542.2 (0.94)", "LAK, whole hole": "535.1 (1.58), 538.6 (0.75), 542.6 (0.67)"}, "edge_eV": {"r²SCAN, whole hole": 533.45, "r²SCAN, half a hole": 533.57, "LAK, whole hole": 533.39}, "mean_energy_eV": {"r²SCAN, whole hole": 539.3, "r²SCAN, half a hole": 540.0, "LAK, whole hole": 539.26}}, "change_from_the_perfect_film_eV": {"edge": {"r²SCAN, whole hole": 2.13, "r²SCAN, half a hole": 2.36, "LAK, whole hole": 2.1}, "mean energy": {"r²SCAN, whole hole": 0.7, "r²SCAN, half a hole": 1.21, "LAK, whole hole": 0.7}}, "run_times": ["r²SCAN ground state, with core levels and field gradients, in VASP, 2 runs (180 to 181 atoms): 652 to 745 s each on 16 vCPUs (AMD EPYC).", "r²SCAN single point with a core hole, and its absorption at that density, in VASP, 2 runs (180 to 181 atoms): 2,436 to 3,126 s each on 16 vCPUs (AMD EPYC, Intel Xeon).", "r²SCAN single point with half a core hole, and its absorption at that density, in VASP, 2 runs (180 to 181 atoms): 2,647 to 3,027 s each on 16 vCPUs (AMD EPYC, Intel Xeon).", "LAK single point with a core hole, and its absorption at that density, in VASP, 2 runs (180 to 181 atoms): 2,624 to 3,979 s each on 16 vCPUs (AMD EPYC).", "LAK ground state, with core levels and field gradients, in VASP, 2 runs (180 to 181 atoms): 754 to 786 s each on 16 vCPUs (AMD EPYC, Intel Xeon)."]}